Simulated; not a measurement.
{"material": "amorphous SiO₂/largely crystalline HfO₂ with an oxide layer of 75% Sr and 25% Pr", "family": "dipole layers between amorphous silica and largely crystalline hafnia", "design": {"dopant": "Sr", "codopant": "Pr", "share": 25}, "added_cations_1e14_per_cm2": {"Pr": 1.81, "Sr": 5.44}, "method": "Learned potentials made this structure. NEP89 quenched the two films, and PET-MAD relaxed them, and then, with every mass set to 25 u, melted the middle of the stack at 5000 K, held it at 3200 K for 4.5 ps, cooled it to 1400 K in 9 ps and then to 100 K, and relaxed it. r²SCAN in our DFT code at 500 eV (PAW, Γ point, dipole correction) then relaxed it for up to 12 steps, towards 0.12 eV/Å. Atoms tagged 0 stayed where the potentials put them, and those tagged 2 moved as one body. The undoped stacks' and crystalline oxides' values were calculated beforehand in our DFT code, with the same PAW files. A threshold shift is the vacuum step of a blank, which is the same stack with a layer of HfO₂, less this stack's. The learned potential is poor for open 4f shells, so it melted La in place of Pr, and only the DFT relaxation tells the two apart. There Pr is trivalent, with its 4f electrons held in the core, so their levels are left out of the gap.", "check_against_measurements": "This method missed its check: for six elements, differences between mean shifts were 0.32 V off, where 0.25 was allowed and predicting no change gives 0.44. That supports a large change's direction, and not its size. The other quantities are unchecked. No measured shift was compared for Pr. Measured with Sr alone, in other stacks: the most negative of five caps of unknown dose (Kirsch et al., Applied Physics Letters, 2008), whose shifts were 0.25 to 0.6 V in size (Sivasubramani et al., VLSI Symposium 2007).", "limits": "There is no silicon channel, gate metal or fixed charge, and the layer was put at the interface by hand. The potentials have no explicit long-range electrostatics. PET-MAD's energies favour large dipoles more than r²SCAN's do, so it probably exaggerates differences between layers. The slab's free faces can set its gap. The melt's height is fixed by an assumed volume for each oxide, which the added thickness mostly repeats.", "note": "This is one small glass. Its step scatters from glass to glass by 0.6 to 1.2 V, depending on the layer, so only the mean of many is a prediction. A state's shares are as our DFT code divides it among the atoms, and another division would give other shares.", "caution": "Some of these results are doubtful; see the notes after them.", "zero_of_the_shifts": "The blank only adds HfO₂ to HfO₂, which should shift nothing, yet its vacuum step lies 0.26 ± 0.05 V from that of the stack with no layer, for an unknown cause. So the zero of these shifts is unsure by about that much, and those from the blank were mostly more negative than the measured ones.", "threshold_shift_of_all_cells_V": {"mean": -0.888, "standard_error": 0.077, "cells": 127, "mean_from_the_stack_with_no_layer": -0.621}, "r2SCAN": {"vacuum_step_hafnia_less_silica_eV": -0.189, "slab_gap_eV": 3.661, "highest_filled_state_shares": {"O": 0.96, "Si": 0.0, "Hf": 0.04, "Sr": 0.0, "Pr": 0.0}, "lowest_empty_state_shares": {"O": 0.64, "Si": 0.12, "Hf": 0.1, "Sr": 0.11, "Pr": 0.03}, "threshold_shift_V": -1.471, "largest_force_left_eV_per_angstrom": 0.059, "dopants": {"Pr": {"effective_coordination_number": 5.14, "oxygen_bond_angstrom": 2.391, "share_of_its_oxygens_on_Si": 0.09, "share_of_its_oxygens_on_Hf": 0.91}, "Sr": {"effective_coordination_number": 5.14, "oxygen_bond_angstrom": 2.565, "share_of_its_oxygens_on_Si": 0.43, "share_of_its_oxygens_on_Hf": 0.61}}, "Si_O_Si_bridges": 45, "oxygens_on_one_Si": 6, "O_O_bonds": 0}, "structure_from_the_learned_potentials": {"cell_angstrom": [10.5, 10.5, 29.0], "elements": "O O O O O O Si O O O O Si O Si O O O O O O Si Si O O O Si O O Si Si O O Si O O O Si Si O O O Si O Si O Si O O O O O Si Si Si O O Si Si O Si O Si O Si O O O Si O O O Si O Hf Hf O O Hf O Hf Hf O O Hf O O Hf O O O O O Hf Hf Hf O O O O O O Hf O Hf O O O Hf O Hf O Hf Hf Hf O O Hf O O O O O O Hf O O O O O O O O Hf O O O Hf Hf O O Hf Hf O O O O O Sr O O Sr Pr Sr O O O O Sr Sr Sr Pr", "tags": "01110010100100101010101110010100001011001011010001100111001001001101110112221122112222222111111122212222122211122111112121111222112112212122211111111111111111111", "positions_angstrom": [[5.513, 0.102, 5.421], [9.705, 0.632, 9.795], [0.164, 6.442, 12.069], [6.438, 6.893, 9.943], [1.048, 9.253, 6.184], [4.401, 6.578, 8.309], [4.299, 3.677, 9.496], [0.268, 1.223, 5.38], [6.97, 4.506, 11.306], [9.171, 1.807, 7.366], [7.974, 6.078, 5.252], [5.949, 3.248, 11.7], [6.774, 4.021, 6.23], [9.333, 6.546, 7.993], [6.857, 2.001, 12.112], [2.059, 8.61, 8.498], [9.813, 8.743, 11.003], [5.366, 3.629, 8.312], [9.429, 6.524, 9.621], [2.837, 3.448, 8.871], [5.186, 7.636, 9.205], [8.251, 4.642, 6.03], [4.259, 5.021, 10.494], [8.143, 6.794, 11.895], [4.906, 3.946, 12.798], [6.03, 10.327, 8.435], [4.247, 4.987, 6.267], [6.359, 0.258, 9.953], [10.263, 1.562, 8.518], [2.485, 8.346, 10.035], [8.074, 7.434, 7.439], [4.642, 2.486, 6.013], [9.298, 1.867, 5.746], [9.106, 3.44, 5.308], [10.47, 0.518, 12.432], [2.879, 0.58, 5.92], [6.608, 0.423, 11.562], [1.598, 5.859, 11.462], [4.71, 0.629, 7.894], [7.489, 8.835, 5.325], [5.741, 6.846, 16.22], [4.408, 0.924, 6.304], [1.914, 9.303, 11.113], [0.053, 0.64, 14.121], [7.22, 0.104, 7.381], [4.301, 5.313, 12.098], [5.75, 8.758, 8.198], [9.016, 5.047, 7.419], [2.831, 7.26, 6.364], [2.164, 1.97, 10.938], [10.136, 2.202, 14.553], [1.318, 0.357, 6.3], [1.547, 7.996, 7.091], [1.64, 3.1, 10.011], [2.836, 5.799, 12.596], [1.268, 4.392, 10.975], [7.268, 7.373, 6.005], [4.265, 6.544, 6.687], [5.532, 10.24, 12.496], [5.257, 3.793, 6.699], [1.049, 0.831, 7.837], [6.761, 6.14, 11.312], [5.643, 7.14, 6.045], [7.098, 10.354, 5.769], [4.982, 2.638, 10.559], [4.136, 8.294, 10.226], [0.276, 7.023, 7.373], [9.623, 10.358, 11.226], [5.506, 6.417, 12.349], [0.26, 2.946, 9.167], [8.124, 0.929, 5.108], [9.546, 7.19, 11.08], [2.215, 2.994, 16.13], [0.426, 1.85, 23.462], [0.426, 7.105, 23.46], [5.679, 3.003, 23.883], [1.619, 0.346, 14.49], [5.253, 3.047, 18.328], [9.18, 8.254, 23.884], [9.177, 9.69, 22.356], [2.066, 8.526, 18.233], [8.983, 2.093, 19.97], [2.171, 8.252, 23.886], [7.426, 7.106, 23.465], [7.426, 0.601, 21.875], [3.925, 0.6, 21.873], [2.176, 4.439, 22.363], [5.677, 8.254, 23.892], [9.177, 5.812, 23.833], [5.678, 4.675, 20.274], [7.25, 4.877, 18.223], [2.375, 7.086, 19.545], [9.239, 8.68, 18.696], [5.92, 8.577, 17.454], [7.383, 0.792, 19.756], [2.411, 7.734, 16.491], [7.43, 3.327, 22.068], [3.926, 5.852, 21.878], [0.429, 5.843, 21.88], [6.095, 9.694, 15.87], [0.428, 3.318, 22.071], [3.926, 7.103, 23.464], [5.673, 0.563, 23.83], [2.175, 9.688, 22.355], [3.511, 1.752, 18.47], [0.426, 8.567, 22.062], [2.179, 5.81, 23.834], [5.678, 4.443, 22.359], [0.435, 9.786, 18.03], [4.126, 0.296, 19.76], [9.161, 9.994, 20.212], [5.676, 9.691, 22.361], [9.18, 4.441, 22.362], [7.254, 6.153, 19.794], [5.542, 7.118, 19.241], [0.24, 7.3, 18.15], [0.322, 3.463, 16.152], [5.813, 9.814, 20.247], [2.174, 3.0, 23.891], [7.208, 2.222, 18.168], [3.927, 3.326, 22.074], [0.153, 4.506, 18.085], [2.122, 4.681, 20.243], [3.933, 5.776, 19.755], [0.653, 5.187, 15.14], [9.175, 0.56, 23.828], [3.927, 8.574, 22.075], [0.426, 0.593, 21.877], [9.14, 4.726, 20.173], [9.939, 2.083, 17.456], [7.425, 5.853, 21.88], [5.559, 1.806, 19.941], [7.518, 5.93, 16.39], [9.177, 3.002, 23.888], [5.674, 5.812, 23.833], [4.057, 9.506, 18.041], [7.427, 1.857, 23.458], [0.43, 5.823, 19.634], [7.425, 8.574, 22.074], [2.175, 0.558, 23.827], [3.925, 1.853, 23.459], [8.817, 3.485, 18.498], [2.274, 9.976, 20.119], [8.442, 6.749, 14.845], [4.104, 4.718, 18.083], [8.08, 10.281, 11.823], [5.194, 2.42, 16.442], [2.981, 0.368, 12.306], [8.566, 4.137, 16.066], [7.542, 9.915, 18.162], [3.173, 5.416, 15.967], [0.532, 1.157, 19.522], [9.321, 4.718, 13.659], [7.842, 7.443, 17.689], [1.987, 6.794, 10.248], [9.467, 10.069, 14.735], [9.013, 7.232, 20.039], [7.81, 1.153, 16.109], [7.117, 8.722, 13.94], [0.222, 7.692, 15.466], [3.415, 1.098, 16.215]]}, "structure_after_r2SCAN": {"cell_angstrom": [10.5, 10.5, 29.0], "elements": "O O O O O O Si O O O O Si O Si O O O O O O Si Si O O O Si O O Si Si O O Si O O O Si Si O O O Si O Si O Si O O O O O Si Si Si O O Si Si O Si O Si O Si O O O Si O O O Si O Hf Hf O O Hf O Hf Hf O O Hf O O Hf O O O O O Hf Hf Hf O O O O O O Hf O Hf O O O Hf O Hf O Hf Hf Hf O O Hf O O O O O O Hf O O O O O O O O Hf O O O Hf Hf O O Hf Hf O O O O O Sr O O Sr Pr Sr O O O O Sr Sr Sr Pr", "tags": "01110010100100101010101110010100001011001011010001100111001001001101110112221122112222222111111122212222122211122111112121111222112112212122211111111111111111111", "positions_angstrom": [[5.513, 0.102, 5.421], [9.653, 0.625, 9.736], [0.187, 6.442, 11.98], [6.449, 6.859, 9.898], [1.048, 9.253, 6.184], [4.401, 6.578, 8.309], [4.296, 3.676, 9.494], [0.268, 1.223, 5.38], [6.956, 4.472, 11.301], [9.171, 1.807, 7.366], [7.974, 6.078, 5.252], [5.909, 3.236, 11.721], [6.774, 4.021, 6.23], [9.333, 6.546, 7.993], [6.785, 1.975, 12.154], [2.059, 8.61, 8.498], [9.717, 8.717, 10.835], [5.366, 3.629, 8.312], [9.435, 6.445, 9.598], [2.837, 3.448, 8.871], [5.195, 7.627, 9.201], [8.251, 4.642, 6.03], [4.285, 5.028, 10.471], [8.151, 6.764, 11.827], [4.877, 3.984, 12.793], [6.03, 10.327, 8.435], [4.247, 4.987, 6.267], [6.352, 0.289, 9.935], [10.263, 1.562, 8.518], [2.47, 8.192, 10.015], [8.074, 7.434, 7.439], [4.642, 2.486, 6.013], [9.298, 1.867, 5.746], [9.106, 3.44, 5.308], [10.514, 0.387, 12.295], [2.879, 0.58, 5.92], [6.57, 0.404, 11.555], [1.604, 5.808, 11.404], [4.71, 0.629, 7.894], [7.489, 8.835, 5.325], [5.706, 6.688, 15.853], [4.408, 0.924, 6.304], [1.852, 8.974, 11.204], [0.039, 0.45, 13.984], [7.22, 0.104, 7.381], [4.308, 5.352, 12.064], [5.75, 8.758, 8.198], [9.016, 5.047, 7.419], [2.831, 7.26, 6.364], [2.127, 1.812, 10.802], [10.118, 2.007, 14.351], [1.318, 0.357, 6.3], [1.547, 7.996, 7.091], [1.646, 3.044, 9.996], [2.845, 5.854, 12.536], [1.321, 4.284, 11.052], [7.268, 7.373, 6.005], [4.265, 6.544, 6.687], [5.484, 10.175, 12.432], [5.257, 3.793, 6.699], [1.049, 0.831, 7.837], [6.776, 6.108, 11.27], [5.643, 7.14, 6.045], [7.098, 10.354, 5.769], [4.949, 2.636, 10.569], [4.123, 8.245, 10.223], [0.276, 7.023, 7.373], [9.565, 10.315, 11.143], [5.53, 6.435, 12.304], [0.254, 2.952, 9.158], [8.124, 0.929, 5.108], [9.544, 7.166, 11.028], [2.216, 2.761, 15.84], [0.38, 1.566, 23.128], [0.38, 6.821, 23.126], [5.632, 2.719, 23.549], [1.599, 0.128, 14.363], [5.183, 2.808, 18.05], [9.134, 7.97, 23.551], [9.131, 9.406, 22.022], [2.01, 8.292, 17.913], [8.935, 1.855, 19.697], [2.125, 7.968, 23.552], [7.38, 6.822, 23.131], [7.379, 0.317, 21.541], [3.879, 0.316, 21.539], [2.13, 4.155, 22.029], [5.63, 7.97, 23.558], [9.13, 5.528, 23.499], [5.632, 4.396, 19.916], [7.288, 4.701, 17.905], [2.343, 6.833, 19.204], [9.188, 8.449, 18.344], [5.872, 8.387, 17.183], [7.34, 0.561, 19.443], [2.39, 7.525, 16.168], [7.383, 3.043, 21.734], [3.88, 5.568, 21.544], [0.383, 5.559, 21.546], [5.9, 9.576, 15.634], [0.382, 3.034, 21.737], [3.879, 6.819, 23.13], [5.627, 0.279, 23.496], [2.129, 9.404, 22.021], [3.436, 1.514, 18.187], [0.38, 8.283, 21.728], [2.133, 5.526, 23.5], [5.632, 4.159, 22.025], [0.392, 9.556, 17.66], [4.075, 0.038, 19.453], [9.13, 9.748, 19.866], [5.63, 9.407, 22.027], [9.134, 4.157, 22.028], [7.213, 5.929, 19.488], [5.491, 6.873, 18.914], [0.212, 7.08, 17.849], [0.362, 3.26, 15.907], [5.761, 9.537, 19.892], [2.128, 2.716, 23.557], [7.162, 2.043, 17.905], [3.88, 3.042, 21.74], [0.099, 4.325, 17.756], [2.08, 4.425, 19.903], [3.89, 5.531, 19.428], [0.657, 4.967, 14.848], [9.129, 0.276, 23.495], [3.881, 8.29, 21.742], [0.379, 0.31, 21.543], [9.12, 4.493, 19.875], [9.928, 1.888, 17.196], [7.379, 5.569, 21.547], [5.508, 1.534, 19.638], [7.458, 5.715, 16.068], [9.13, 2.718, 23.554], [5.628, 5.528, 23.499], [3.986, 9.297, 17.717], [7.38, 1.573, 23.124], [0.41, 5.59, 19.322], [7.379, 8.29, 21.74], [2.129, 0.274, 23.493], [3.879, 1.569, 23.125], [8.792, 3.252, 18.245], [2.218, 9.698, 19.783], [8.441, 6.557, 14.585], [4.068, 4.492, 17.749], [8.051, 10.285, 11.786], [5.202, 2.195, 16.16], [2.916, 0.204, 12.209], [8.437, 3.908, 15.66], [7.491, 9.717, 17.833], [3.164, 5.224, 15.651], [0.463, 0.843, 19.2], [9.308, 4.471, 13.44], [7.784, 7.268, 17.332], [2.019, 6.609, 10.092], [9.434, 9.879, 14.532], [8.948, 7.009, 19.694], [7.709, 1.101, 15.776], [6.992, 8.504, 13.828], [0.21, 7.518, 15.126], [3.441, 0.79, 15.975]]}, "notes_on_the_results": {"known_limit": "Where our DFT code holds a lanthanide's 4f shell in the core, it uses pslibrary's PAW files with an added f projector. That projector was set by agreement with VASP, so a repeat in VASP isn't wholly independent. "}, "run_times": ["melt and quench of 2 cells with the learned potential PET-MAD, 64 runs (161 atoms): 2,069 to 5,123 s each on 4 vCPUs (AMD EPYC, Intel Xeon).", "r²SCAN relaxation in our DFT code, 127 runs (161 atoms): 134 to 1,292 s each on 16 vCPUs (AMD EPYC, Intel Xeon).", "HSE06 single point in our DFT code, 4 runs (161 atoms): 418 to 782 s each on 16 vCPUs (AMD EPYC, Intel Xeon)."]}